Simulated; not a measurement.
{"formula": "NdRh3Si2", "space_group": "P6/mmm", "property": "Seebeck coefficient against doping and temperature", "of": {"carriers": "holes"}, "method": {"name": "Boltzmann equation at a constant relaxation time, on r²SCAN's bands with spin–orbit coupling", "program": "VASP 6.6.1 and BoltzTraP2 26.3.1", "known_error": "In our tests on six undoped semimetals at 300 K, it had the wrong sign in four, and missed the measured coefficients by 9 to 177 μV/K. In later tests with our DFT code on ScAs and WSi₂, whose bands overlap by over 1 eV, it had the right signs, and missed their small coefficients by up to 7 μV/K. Our only test on a doped crystal whose bands overlap by over 0.1 eV in r²SCAN was Cu₃SbSe₄, which is really a semiconductor, and there it missed measured coefficients by up to 340 μV/K."}, "notes": ["The bands are VASP's, with its own PAW files, since our DFT code can't give spin–orbit coupling with the PAW files that we made to hold 4f in the core. So their gap without the coupling can differ from the ground state's.", "Each mass is that of one parabolic band with as many holes and the same conductivity or Seebeck coefficient. Those are of the holes alone, and count the undoped crystal's own among them.", "The values without an axis are for grains of all orientations side by side.", "While one sign of carrier conducts, the coefficient depends on how the relaxation time changes with energy, and not on its length. The second set of values has scattering in proportion to the density of states, which in doped crystals missed measurements by more, nearly always falling short, and sometimes had the wrong sign. Among undoped semimetals it had the measured sign in CoSi, NbP, NbAs, TaAs and ScAs, but on r²SCAN's bands not in Fe₂VAl.", "Doping only moves the Fermi level in the static crystal's bands, which is crude at 10²¹ per cm³. Phonon drag and polarons are left out, and whether the crystal can be so doped or so heated isn't calculated.", "The remaining notes are on the crystal's structure and ground state.", "A real form can lie above another if it is made at high pressure or temperature. DFT can also misrank two forms, as r²SCAN puts rutile above anatase, and hcp Co above bcc.", "Nd is calculated as trivalent, with its 4f electrons held in the core, so their moment and levels are left out. Its PAW file is pslibrary's, regenerated with an added f projector that was set by agreement with VASP."], "caution": "Some of these results are doubtful; see the notes after them.", "structure": {"cell": {"a": 5.569, "c": 3.64}, "sites": [["Nd", "1a", 0, 0, 0], ["Rh", "3g", 0.5, 0, 0.5], ["Si", "2c", "1/3", "2/3", 0]], "relaxed_in": "r²SCAN", "starting_structure": "a calculated one from the Materials Project"}, "values": {"seebeck_coefficient_microvolt_per_K": null}, "ground_state": {"method": "r²SCAN", "program": "our DFT code", "energy_above_hull_meV_per_atom": 42, "magnetic_order_without_4f_moments": "none"}, "notes_on_the_results": {"notes": ["The interpolation puts a band edge 76 meV beyond every calculated level, which is more than our check allows. So the figures are only a guide, and aren't counted as this crystal's values.", "The undoped crystal's own electrons and holes change the coefficient by 10 μV/K or more up to 10²¹ per cm³ at 300 K, up to 10²¹ at 600 K and up to 10²¹ at 900 K, and the second set's often at heavier doping and lower temperature too. Those values, of which some even have their sign reversed, hang on the overlap, and on giving electrons and holes the same relaxation time.", "The bands have an overlap of 2.29 eV, against an overlap of 2.08 eV without spin–orbit coupling. A narrow gap or an overlap can change much with the method, and these results with it. The 4f electrons of Nd are held in the core. That leaves out their moments, which would scatter the carriers, and their levels, which may lie in the gap and trap them.", "Within 0.3 eV of their top, the valence bands have maxima at a point near k = (0.33, 0.33, 0.18) (4 valleys) and at a point near k = (0.15, 0.14, 0) (6 valleys, 0.23 eV lower). Here k is in the reciprocal axes of the conventional cell. Valleys with a barrier of under 15 meV between them count as one.", "BoltzTraP2 interpolated the bands from 788 k-points that symmetry leaves distinct, and misses further points in and around the overlap by about 5 meV.", "If the real crystal has a gap, even HSE06 may leave it too narrow or closed, since the structure was relaxed without one, which can move the bonds that set it.", "The undoped values hang on the overlap, and the coefficient above all on the assumption that electrons and holes have the same relaxation time.", "The highest power factor is sought among the dopings of 10¹⁷ to 10²¹ per cm³ that give the coefficient the carriers' own sign, and leave the Fermi level within 0.5 eV of the overlap. At 600 and 900 K there is no such doping. At 300 K its coefficient is under 100 μV/K in size, so the carriers' own conduction of heat would leave a poor thermoelectric.", "The remaining notes are on the crystal's structure and ground state.", "The crystal lies 42 meV per atom above another structure of this formula, one from the Materials Project in space group Imma."]}, "run_times": {"this_property": ["VASP, r²SCAN single point, 2 runs (6 atoms): 37 s (80 k-points, light settings) and 63 s (539 k-points) on 4 vCPUs.", "VASP, r²SCAN single point with band energies (6 atoms, 539 k-points, bands at 130 k-points): 3.2 min on 4 vCPUs (Intel Xeon).", "VASP, r²SCAN+SOC single point with band energies, 4 runs (6 atoms, 704 k-points): from 8.8 min (bands at 48 k-points) to 28 min (bands at 266 k-points) on 16 vCPUs, summing to 79 min.", "BoltzTraP2, band interpolation and Boltzmann transport (6 atoms, 12 bands, 788 irreducible k-points): 44 s on 4 vCPUs (AMD EPYC).", "BoltzTraP2, band interpolation and search for valleys (6 atoms, 12 bands, 788 irreducible k-points): 32 s on 4 vCPUs (AMD EPYC).", "Together these used 22 vCPU-hours."]}}